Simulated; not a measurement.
{"material": "amorphous Bi₂₅Ga₁₅Al₁₁Te₄₉ oxide", "family": "optical oxide films and glasses", "design": {"base": "Te", "second": "Bi", "second_percent": 25, "third": "Ga", "third_percent": 15, "fourth": "Al", "fourth_percent": 11}, "nominal_atomic_percent": {"Al": 4.01, "Bi": 9.11, "Ga": 5.46, "O": 63.57, "Te": 17.85}, "method": "One cell of this glass, which learned potentials quenched from the melt and DFT then relaxed. One cell's values scatter about the glass's. Springs kept the hot anions from pairing. So fast a quench leaves more disorder than a real glass has, and the composition may really crystallise or unmix. VASP then calculated the cells in r²SCAN+rVV10 at one k-point, without spin. A cell counts as relaxed if no force is over 0.15 eV/Å. A learned potential proposes how the ions follow a strain or a field, and directions in which it slides are pinned. That can leave one cell's modulus a fifth too high. The moduli are Voigt's averages, an upper bound. Neighbours are counted within 1.32 times the cation's usual distance to its three nearest anions, and their means are over the cations. The mean bond length averages each kind of bond's median. The formation energy is from the elements' crystals and molecules, whose runs had their own cutoff and k-meshes, with no correction. The electrons' responses are plain r²SCAN's. ε∞ and the Born charges are from our DFT code, by perturbation theory on a 3×3×3 mesh, and the ions' part of κ from its r²SCAN+rVV10 forces at one k-point. For the charges and the ions' part, our DFT code first relaxed each cell's atoms and volume again, in r²SCAN+rVV10. ε∞, the other values and any relaxed structure shown are of the cells as VASP had relaxed them. The spectrum is VASP's, of independent electrons on a 2×2×2 mesh, with the empty bands raised by HSE06's shift. Tauc's line is fitted where α is 30,000 to 200,000 per cm, and no gap is given where it ends well below the cells' lowest transitions. The index is at 633 nm, from our DFT code's ε∞, with that spectrum's dispersion.", "check_against_measurements": {"summary": "Against measurements on dense films and bulk glasses of oxides and oxynitrides, this method's mean error, and its root-mean-square error in a change, were: density 1% low and 5% (45 cases); Young's modulus 18% low and 21% (29 cases); index 1% high and 3% (34 cases); dielectric constant κ 3% low and 37% (76 cases); Tauc gap 13% low and 23% (31 cases, and 1 with no value). Over amorphous materials of all sorts, they were 1% high and 2% for 50 bond lengths, and 1% high and 13% for 53 coordination numbers. No formation energy or thermal conductivity was compared. Those cases had ε∞, the Born charges and the forces from VASP, so the index and κ with our DFT code's haven't been compared with measurements.", "properties": {"density": {"bar": "met", "least_change_taken_as_resolved": "12%"}, "Young's modulus": {"bar": "missed, with an error in a change of 21% (23% among films), against a bar of 11% and 64% for predicting no change", "least_change_taken_as_resolved": "26%"}, "refractive index": {"bar": "missed, with an error in a change of 4.1% among films, against a bar of 3.5% and 19% for predicting no change", "least_change_taken_as_resolved": "7%"}, "dielectric constant κ": {"bar": "missed, with an error in a change of 37% (45% among films), against a bar of 15% and 90% for predicting no change", "least_change_taken_as_resolved": "57%"}, "Tauc gap": {"bar": "missed, with an error in a change of 23%, against a bar of 9% and 39% for predicting no change", "least_change_taken_as_resolved": "26%"}, "mean bond length": {"bar": "missed, with an error in a change of 2.7% among films, against a bar of 2% and 22% for predicting no change", "least_change_taken_as_resolved": "4%"}, "mean coordination number": {"bar": "missed, with an error in a change of 13% (15% among films), against a bar of 10% and 69% for predicting no change", "least_change_taken_as_resolved": "17%"}}}, "atoms_in_the_cell": {"Al": 4, "Bi": 9, "Ga": 5, "O": 63, "Te": 18}, "density_g_per_cm3": 5.997, "youngs_modulus_gpa": null, "mean_coordination": 4.222, "mean_bond_length_angstrom": 2.02, "formation_energy_ev_per_atom": -1.481, "static_dielectric_constant": 17.295, "refractive_index": 2.119, "tauc_gap_ev": 3.655, "bulk_modulus_gpa": null, "shear_modulus_gpa": null, "electronic_dielectric_constant": 4.251, "hse06_gap_between_levels_at_gamma_ev": 3.74, "failures": [], "structure_from_the_learned_potential": {"cubic_cell_side_angstrom": 11.581, "positions_angstrom": {"Al": [[5.114, 7.928, 6.526], [4.113, 3.68, 3.358], [6.951, 2.879, 5.025], [8.696, 9.383, 11.277]], "Bi": [[10.096, 11.374, 3.367], [2.088, 2.174, 5.179], [9.812, 7.3, 8.681], [10.311, 4.389, 7.018], [1.9, 1.249, 1.14], [0.96, 7.985, 7.038], [0.959, 6.094, 10.28], [6.906, 2.783, 8.154], [7.01, 2.411, 1.605]], "Ga": [[1.166, 5.214, 4.71], [7.24, 8.333, 2.275], [1.217, 0.063, 9.198], [1.173, 8.025, 3.421], [3.864, 4.444, 0.204]], "O": [[4.728, 2.786, 8.497], [4.117, 9.207, 5.707], [8.24, 8.038, 0.76], [2.946, 0.705, 8.89], [0.11, 5.462, 3.077], [8.781, 1.791, 2.686], [3.453, 8.821, 0.44], [1.539, 10.386, 10.508], [10.901, 1.586, 4.223], [8.381, 5.041, 0.037], [6.63, 8.474, 7.419], [2.225, 4.525, 6.155], [7.594, 10.644, 0.232], [3.916, 3.261, 1.62], [0.472, 11.207, 1.424], [2.905, 0.007, 5.5], [8.848, 11.231, 5.141], [6.241, 3.204, 3.412], [8.717, 3.212, 5.063], [7.297, 4.784, 8.986], [8.322, 9.112, 9.555], [5.818, 9.461, 2.078], [8.395, 9.049, 3.507], [0.055, 1.129, 10.057], [0.177, 7.976, 9.093], [0.769, 10.928, 7.593], [1.419, 7.039, 4.931], [2.11, 0.874, 3.287], [4.846, 6.116, 9.376], [1.938, 7.117, 1.988], [2.199, 4.014, 3.571], [5.655, 4.105, 11.168], [5.598, 0.886, 10.329], [6.118, 0.558, 1.945], [6.03, 7.61, 4.961], [7.818, 10.897, 7.445], [4.131, 8.528, 8.117], [11.217, 5.084, 0.47], [2.119, 6.345, 8.209], [5.686, 8.52, 10.351], [8.96, 6.304, 4.025], [0.388, 2.794, 1.867], [5.278, 11.184, 7.181], [10.292, 10.103, 11.306], [10.214, 7.268, 11.003], [10.969, 6.545, 6.764], [6.491, 3.831, 6.416], [4.389, 6.309, 6.497], [3.532, 11.35, 1.525], [10.332, 9.16, 7.122], [9.319, 2.611, 8.894], [10.976, 8.361, 3.06], [11.362, 10.613, 5.058], [4.156, 6.273, 0.5], [6.745, 1.283, 5.702], [11.351, 3.985, 5.194], [2.283, 9.535, 3.281], [4.036, 2.483, 4.641], [2.463, 4.313, 10.609], [4.551, 5.39, 3.656], [10.909, 5.264, 9.175], [0.206, 3.052, 7.981], [6.605, 6.624, 2.468]], "Te": [[4.005, 7.788, 9.909], [10.004, 3.167, 3.662], [6.988, 11.027, 5.708], [5.716, 10.778, 0.647], [4.052, 1.853, 9.969], [9.651, 7.947, 4.462], [6.697, 9.805, 8.767], [3.456, 11.018, 3.456], [3.423, 5.09, 7.524], [9.579, 6.258, 0.887], [3.522, 10.499, 6.967], [10.963, 2.907, 9.724], [0.446, 9.68, 0.282], [3.793, 7.629, 1.815], [1.129, 4.557, 1.782], [10.57, 10.994, 6.754], [6.599, 5.617, 10.5], [6.301, 5.91, 4.21]]}}, "structure_relaxed_by_dft": {"cubic_cell_side_angstrom": 11.603, "positions_angstrom": {"Al": [[5.079, 7.924, 6.544], [4.149, 3.671, 3.363], [6.957, 2.884, 5.039], [8.689, 9.401, 11.279]], "Bi": [[10.106, 11.419, 3.378], [2.078, 2.156, 5.174], [9.834, 7.319, 8.686], [10.354, 4.381, 7.05], [1.885, 1.269, 1.139], [0.989, 7.979, 7.051], [0.957, 6.11, 10.307], [6.913, 2.78, 8.138], [7.027, 2.423, 1.596]], "Ga": [[1.181, 5.213, 4.725], [7.273, 8.36, 2.287], [1.233, 0.067, 9.23], [1.19, 8.033, 3.433], [3.878, 4.458, 0.201]], "O": [[4.726, 2.708, 8.453], [4.074, 9.204, 5.734], [8.271, 8.065, 0.763], [2.995, 0.648, 8.983], [0.135, 5.485, 3.086], [8.801, 1.812, 2.703], [3.52, 8.823, 0.453], [1.492, 10.364, 10.519], [10.916, 1.613, 4.245], [8.399, 5.054, 0.061], [6.601, 8.433, 7.45], [2.228, 4.5, 6.175], [7.59, 10.667, 0.199], [3.935, 3.272, 1.624], [0.423, 11.264, 1.388], [2.902, 0.011, 5.526], [8.826, 11.333, 5.125], [6.243, 3.202, 3.425], [8.727, 3.22, 5.072], [7.311, 4.777, 9.013], [8.328, 9.109, 9.554], [5.844, 9.491, 2.066], [8.432, 9.079, 3.534], [0.136, 1.191, 10.123], [0.191, 7.98, 9.1], [0.768, 11.011, 7.594], [1.453, 7.041, 4.949], [2.073, 0.863, 3.296], [4.865, 6.136, 9.416], [1.965, 7.144, 1.985], [2.215, 4.022, 3.574], [5.668, 4.126, 11.161], [5.638, 0.922, 10.366], [6.149, 0.548, 1.943], [5.997, 7.596, 4.984], [7.826, 10.829, 7.392], [4.107, 8.532, 8.147], [11.267, 5.119, 0.482], [2.101, 6.316, 8.22], [5.692, 8.545, 10.356], [8.984, 6.345, 3.983], [0.394, 2.824, 1.878], [5.282, 11.161, 7.173], [10.289, 10.124, 11.3], [10.228, 7.27, 11.003], [10.994, 6.545, 6.767], [6.483, 3.864, 6.408], [4.333, 6.311, 6.524], [3.508, 11.374, 1.535], [10.395, 9.186, 7.15], [9.394, 2.573, 8.83], [11.005, 8.39, 3.104], [11.352, 10.637, 5.083], [4.195, 6.275, 0.544], [6.762, 1.31, 5.798], [11.371, 3.987, 5.191], [2.247, 9.584, 3.288], [4.045, 2.458, 4.629], [2.476, 4.329, 10.618], [4.566, 5.385, 3.676], [10.914, 5.278, 9.199], [0.267, 3.083, 8.042], [6.582, 6.665, 2.48]], "Te": [[4.021, 7.809, 9.936], [10.014, 3.182, 3.686], [6.995, 11.078, 5.679], [5.734, 10.8, 0.647], [4.089, 1.861, 9.986], [9.676, 7.961, 4.473], [6.71, 9.793, 8.747], [3.429, 11.045, 3.447], [3.403, 5.075, 7.543], [9.606, 6.267, 0.873], [3.518, 10.517, 6.975], [10.983, 2.922, 9.741], [0.402, 9.718, 0.287], [3.818, 7.637, 1.831], [1.144, 4.575, 1.802], [10.604, 11.015, 6.782], [6.608, 5.634, 10.501], [6.307, 5.929, 4.206]]}}, "notes_on_the_results": {"why_null": "Values of youngs_modulus_gpa, bulk_modulus_gpa and shear_modulus_gpa that aren't known to be sound are left out."}, "run_times": ["r²SCAN response to a field in our DFT code, 8 runs (99 to 104 atoms): 32 to 47 s each on one H100.", "r²SCAN+rVV10 relaxation in our DFT code, 4 runs (99 to 104 atoms): 89 to 195 s each on 8 vCPUs (AMD EPYC, Intel Xeon).", "r²SCAN+rVV10 force constants in our DFT code, along moves proposed by the learned potential PET-MAD-S 1.6, 4 runs (99 to 104 atoms): 236 to 1,170 s each on 8 vCPUs (AMD EPYC, Intel Xeon)."]}